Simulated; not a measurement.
{"formula": "Ca2CdSnCl8", "space_group": "P2/m", "property": "band gap", "method": {"name": "HSE06, without phonons or spin–orbit coupling, but for the values that name the coupling", "program": "dft"}, "notes": ["HSE06's band edges were sought on its k-mesh, at points where the ground state's bands lie at or near their edges, and where its own levels pointed to a narrower gap. So a place that symmetry doesn't fix is usually taken from those bands, and is only rough.", "The change that spin–orbit coupling makes to the gap is from HSE06 made self-consistent with it.", "Coordinates of k are in the reciprocal axes of the conventional cell."], "structure": {"cell": {"a": 6.145, "b": 8.269, "c": 6.436, "beta": 89.96}, "sites": [["Ca", "2i", 0, 0.2433, 0], ["Cd", "1g", 0.5, 0, 0.5], ["Sn", "1h", 0.5, 0.5, 0.5], ["Cl", "2m", 0.2463, 0, 0.1635], ["Cl", "2n", 0.2356, 0.5, 0.1443], ["Cl", "4o", 0.2597, 0.233, 0.6549]], "relaxed_in": "r²SCAN+rVV10", "starting_structure": "a calculated one from the Alexandria database"}, "values": {"band_gap_eV": 4.23, "gap_type": "indirect", "valence_top_at": "zone-boundary point k = (0.5, 0.5, 0)", "conduction_bottom_at": "near k = (0.08, 0, −0.17)", "least_direct_gap_eV": 4.44, "least_direct_gap_at": "zone-boundary point k = (0.5, 0, 0)", "band_gap_with_spin_orbit_eV": 4.16, "least_direct_gap_with_spin_orbit_eV": 4.37}, "ground_state": {"method": "r²SCAN+rVV10", "program": "dft", "energy_above_hull_meV_per_atom": 35, "band_gap_eV": 3.58, "band_gap_with_spin_orbit_eV": 3.53, "magnetic_order": "none"}, "notes_on_the_results": {"on_the_method": {"known_error": "In our tests on ten ionic halides to which it gave 4 to 6 eV, HSE06 was 1.1 to 2.6 eV narrower than the measured band gap."}}, "run_times": {"this_property": ["HSE06 single point with band energies, 2 runs (12 atoms): 13 s (12 k-points, bands at 3 k-points) and 14 s (3×3×3 k-mesh, bands at 9 k-points) on 16 vCPUs (Intel Xeon).", "HSE06+SOC single point with band energies (12 atoms, 12 k-points, bands at 3 k-points): 68 s on 16 vCPUs (Intel Xeon).", "Together these used 25 vCPU-minutes."]}}